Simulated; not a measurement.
{"series": "elimination from an adsorbed fragment, as the face changes (reaction: SiH₃* + H* → SiH₂* + H₂(g); crystal: 4H-SiC; cover of the other sites: H)", "what_changes": "the face", "about": "These values are gathered from the members' own records, and the series may have further members that aren't given here. A pair of members is compared in the methods that have both. The methods disagree on it if two put it in opposite orders, each by more than any stated margin, and it's otherwise too close to tell if one is within that margin. Signs are counted likewise. A percentage is null where the mean size is within the margin. Agreement between methods doesn't show that they're right.", "quantities": [{"quantity": "the barrier from the lowest earlier minimum on the surface to the saddle, in eV", "methods_and_checks": [{"for": ["(000-1) with bilayer steps, at two neighbouring atoms of a step's edge (Si–SiH₃ and Si–H)"], "about": "Plane-wave PAW DFT on slabs in the DFT code, with no zero-point terms. A learned potential proposed the structures, r²SCAN+rVV10 converged them, and any other method is a single point on those. This sort of step hasn't been checked against measurements. Where 17 of our saddles' energies from the gas were set against experiments, mostly for small molecules on silicon and metals, r²SCAN+rVV10 was off by 0.38 eV on average (70% of their mean size), and too low in 16. On the same structures the error was 0.30 eV (55%) in rev-vdW-DF2, 0.28 eV (51%) in RPBE. RPBE has no dispersion term, so can put a state that dispersion binds, as it does a large adsorbed molecule, far too high. The methods' agreement is therefore also counted without it. A value “on a cluster” is a hybrid's on the slab, corrected to the named method on a cluster that is cut from it, and so isn't independent of that hybrid's."}, {"for": ["(0001) with bilayer steps, at two neighbouring atoms of a step's edge (C–SiH₃ and C–H)"], "about": "Plane-wave PAW DFT on slabs in the DFT code, with no zero-point terms. A learned potential proposed the structures, r²SCAN+rVV10 converged them, and any other method is a single point on those. This sort of step hasn't been checked against measurements. Where 17 of our saddles' energies from the gas were set against experiments, mostly for small molecules on silicon and metals, r²SCAN+rVV10 was off by 0.38 eV on average (70% of their mean size), and too low in 16. On the same structures the error was 0.30 eV (55%) in rev-vdW-DF2, 0.28 eV (51%) in RPBE. RPBE has no dispersion term, so can put a state that dispersion binds, as it does a large adsorbed molecule, far too high. The methods' agreement is therefore also counted without it."}], "members": [{"member": "(000-1) with bilayer steps, at two neighbouring atoms of a step's edge (Si–SiH₃ and Si–H)", "r²SCAN+rVV10": 3.23, "HSE06-D3(BJ)": 3.18, "rev-vdW-DF2": 2.99, "RPBE": 2.99, "ωB97M-V on a cluster": 3.31}, {"member": "(0001) with bilayer steps, at two neighbouring atoms of a step's edge (C–SiH₃ and C–H)", "r²SCAN+rVV10": 3.47, "HSE06-D3(BJ)": 3.51, "rev-vdW-DF2": 3.29, "RPBE": 3.26, "ωB97M-V": 3.61}], "agreement": {"margin": 0.03, "all methods but RPBE and ωB97M-V on a cluster": {"on_each_member's_sign": {"agree": 2, "disagree": 0}, "on_each_pair's_order": {"agree": 1, "disagree": 0}}, "all methods": {"on_each_member's_sign": {"agree": 2, "disagree": 0}, "on_each_pair's_order": {"agree": 1, "disagree": 0}}, "HSE06-D3(BJ) against r²SCAN+rVV10": {"on_each_member's_sign": {"agree": 2, "disagree": 0}, "on_each_pair's_order": {"agree": 1, "disagree": 0}, "mean_difference": -0.005, "mean_absolute_difference_as_percent_of_the_mean_size": 1.3, "mean_absolute_difference_in_changes_between_members_as_percent_of_their_mean_size": 37.5}, "rev-vdW-DF2 against r²SCAN+rVV10": {"on_each_member's_sign": {"agree": 2, "disagree": 0}, "on_each_pair's_order": {"agree": 1, "disagree": 0}, "mean_difference": -0.21, "mean_absolute_difference_as_percent_of_the_mean_size": 6.3, "mean_absolute_difference_in_changes_between_members_as_percent_of_their_mean_size": 25.0}, "RPBE against r²SCAN+rVV10": {"on_each_member's_sign": {"agree": 2, "disagree": 0}, "on_each_pair's_order": {"agree": 1, "disagree": 0}, "mean_difference": -0.225, "mean_absolute_difference_as_percent_of_the_mean_size": 6.7, "mean_absolute_difference_in_changes_between_members_as_percent_of_their_mean_size": 12.5}}}, {"quantity": "the largest rise on the whole way from the reactants to the products, any desorption included, in eV", "methods_and_checks": [{"for": ["(000-1) with bilayer steps, at two neighbouring atoms of a step's edge (Si–SiH₃ and Si–H)"], "about": "Plane-wave PAW DFT on slabs in the DFT code, with no zero-point terms. A learned potential proposed the structures, r²SCAN+rVV10 converged them, and any other method is a single point on those. This sort of step hasn't been checked against measurements. Where 17 of our saddles' energies from the gas were set against experiments, mostly for small molecules on silicon and metals, r²SCAN+rVV10 was off by 0.38 eV on average (70% of their mean size), and too low in 16. On the same structures the error was 0.30 eV (55%) in rev-vdW-DF2, 0.28 eV (51%) in RPBE. RPBE has no dispersion term, so can put a state that dispersion binds, as it does a large adsorbed molecule, far too high. The methods' agreement is therefore also counted without it. A value “on a cluster” is a hybrid's on the slab, corrected to the named method on a cluster that is cut from it, and so isn't independent of that hybrid's."}, {"for": ["(0001) with bilayer steps, at two neighbouring atoms of a step's edge (C–SiH₃ and C–H)"], "about": "Plane-wave PAW DFT on slabs in the DFT code, with no zero-point terms. A learned potential proposed the structures, r²SCAN+rVV10 converged them, and any other method is a single point on those. This sort of step hasn't been checked against measurements. Where 17 of our saddles' energies from the gas were set against experiments, mostly for small molecules on silicon and metals, r²SCAN+rVV10 was off by 0.38 eV on average (70% of their mean size), and too low in 16. On the same structures the error was 0.30 eV (55%) in rev-vdW-DF2, 0.28 eV (51%) in RPBE. RPBE has no dispersion term, so can put a state that dispersion binds, as it does a large adsorbed molecule, far too high. The methods' agreement is therefore also counted without it."}], "members": [{"member": "(000-1) with bilayer steps, at two neighbouring atoms of a step's edge (Si–SiH₃ and Si–H)", "r²SCAN+rVV10": 3.23, "HSE06-D3(BJ)": 3.18, "rev-vdW-DF2": 2.99, "RPBE": 2.99, "ωB97M-V on a cluster": 3.31}, {"member": "(0001) with bilayer steps, at two neighbouring atoms of a step's edge (C–SiH₃ and C–H)", "r²SCAN+rVV10": 3.47, "HSE06-D3(BJ)": 3.51, "rev-vdW-DF2": 3.29, "RPBE": 3.26, "ωB97M-V": 3.61}], "agreement": {"margin": 0.03, "all methods but RPBE and ωB97M-V on a cluster": {"on_each_member's_sign": {"agree": 2, "disagree": 0}, "on_each_pair's_order": {"agree": 1, "disagree": 0}}, "all methods": {"on_each_member's_sign": {"agree": 2, "disagree": 0}, "on_each_pair's_order": {"agree": 1, "disagree": 0}}, "HSE06-D3(BJ) against r²SCAN+rVV10": {"on_each_member's_sign": {"agree": 2, "disagree": 0}, "on_each_pair's_order": {"agree": 1, "disagree": 0}, "mean_difference": -0.005, "mean_absolute_difference_as_percent_of_the_mean_size": 1.3, "mean_absolute_difference_in_changes_between_members_as_percent_of_their_mean_size": 37.5}, "rev-vdW-DF2 against r²SCAN+rVV10": {"on_each_member's_sign": {"agree": 2, "disagree": 0}, "on_each_pair's_order": {"agree": 1, "disagree": 0}, "mean_difference": -0.21, "mean_absolute_difference_as_percent_of_the_mean_size": 6.3, "mean_absolute_difference_in_changes_between_members_as_percent_of_their_mean_size": 25.0}, "RPBE against r²SCAN+rVV10": {"on_each_member's_sign": {"agree": 2, "disagree": 0}, "on_each_pair's_order": {"agree": 1, "disagree": 0}, "mean_difference": -0.225, "mean_absolute_difference_as_percent_of_the_mean_size": 6.7, "mean_absolute_difference_in_changes_between_members_as_percent_of_their_mean_size": 12.5}}}, {"quantity": "the reaction energy, in eV", "methods_and_checks": [{"for": ["(000-1) with bilayer steps, at two neighbouring atoms of a step's edge (Si–SiH₃ and Si–H)"], "about": "Plane-wave PAW DFT on slabs in the DFT code, with no zero-point terms. A learned potential proposed the structures, r²SCAN+rVV10 converged them, and any other method is a single point on those. This sort of step hasn't been checked against measurements. Where 17 of our saddles' energies from the gas were set against experiments, mostly for small molecules on silicon and metals, r²SCAN+rVV10 was off by 0.38 eV on average (70% of their mean size), and too low in 16. On the same structures the error was 0.30 eV (55%) in rev-vdW-DF2, 0.28 eV (51%) in RPBE. RPBE has no dispersion term, so can put a state that dispersion binds, as it does a large adsorbed molecule, far too high. The methods' agreement is therefore also counted without it. A value “on a cluster” is a hybrid's on the slab, corrected to the named method on a cluster that is cut from it, and so isn't independent of that hybrid's."}, {"for": ["(0001) with bilayer steps, at two neighbouring atoms of a step's edge (C–SiH₃ and C–H)"], "about": "Plane-wave PAW DFT on slabs in the DFT code, with no zero-point terms. A learned potential proposed the structures, r²SCAN+rVV10 converged them, and any other method is a single point on those. This sort of step hasn't been checked against measurements. Where 17 of our saddles' energies from the gas were set against experiments, mostly for small molecules on silicon and metals, r²SCAN+rVV10 was off by 0.38 eV on average (70% of their mean size), and too low in 16. On the same structures the error was 0.30 eV (55%) in rev-vdW-DF2, 0.28 eV (51%) in RPBE. RPBE has no dispersion term, so can put a state that dispersion binds, as it does a large adsorbed molecule, far too high. The methods' agreement is therefore also counted without it."}], "members": [{"member": "(000-1) with bilayer steps, at two neighbouring atoms of a step's edge (Si–SiH₃ and Si–H)", "r²SCAN+rVV10": 1.49, "HSE06-D3(BJ)": 1.51, "rev-vdW-DF2": 1.36, "RPBE": 1.15, "ωB97M-V on a cluster": 1.64}, {"member": "(0001) with bilayer steps, at two neighbouring atoms of a step's edge (C–SiH₃ and C–H)", "r²SCAN+rVV10": 2.44, "HSE06-D3(BJ)": 2.47, "rev-vdW-DF2": 2.26, "RPBE": 2.02, "ωB97M-V": 2.53}], "agreement": {"margin": 0.03, "all methods but RPBE and ωB97M-V on a cluster": {"on_each_member's_sign": {"agree": 2, "disagree": 0}, "on_each_pair's_order": {"agree": 1, "disagree": 0}}, "all methods": {"on_each_member's_sign": {"agree": 2, "disagree": 0}, "on_each_pair's_order": {"agree": 1, "disagree": 0}}, "HSE06-D3(BJ) against r²SCAN+rVV10": {"on_each_member's_sign": {"agree": 2, "disagree": 0}, "on_each_pair's_order": {"agree": 1, "disagree": 0}, "mean_difference": 0.025, "mean_absolute_difference_as_percent_of_the_mean_size": 1.3, "mean_absolute_difference_in_changes_between_members_as_percent_of_their_mean_size": 1.1}, "rev-vdW-DF2 against r²SCAN+rVV10": {"on_each_member's_sign": {"agree": 2, "disagree": 0}, "on_each_pair's_order": {"agree": 1, "disagree": 0}, "mean_difference": -0.155, "mean_absolute_difference_as_percent_of_the_mean_size": 7.9, "mean_absolute_difference_in_changes_between_members_as_percent_of_their_mean_size": 5.3}, "RPBE against r²SCAN+rVV10": {"on_each_member's_sign": {"agree": 2, "disagree": 0}, "on_each_pair's_order": {"agree": 1, "disagree": 0}, "mean_difference": -0.38, "mean_absolute_difference_as_percent_of_the_mean_size": 19.3, "mean_absolute_difference_in_changes_between_members_as_percent_of_their_mean_size": 8.4}}}]}